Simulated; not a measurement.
{"formula": "La2NiPt3P4", "space_group": "P-4m2", "property": "Bader charges", "method": {"name": "r²SCAN, with Bader's analysis of the density", "program": "our DFT code", "known_error": "In our tests on over 100 crystals, our DFT code's and VASP's mean charges of an element differed by 0.01 e in the median, and by about 0.3 e at most, in perchlorates, where our DFT code's match a calculation with all the electrons."}, "notes": ["Sites are numbered by element in the order of the structure's list, and are given only where an element's atoms differ by 0.05 e or more.", "A Bader charge is not an oxidation state: in a salt it's usually smaller, and in an alloy it also counts how the atoms share the space.", "Our own script averages the atoms' charges, and gives any maximum of the density on a bond between two like atoms of a non-metal or metalloid to those atoms.", "Electrons between the atoms, as in an electride, count as an atom's unless the density has a maximum there.", "The values leave out spin–orbit coupling."], "structure": {"cell": {"a": 4.3, "c": 9.474}, "sites": [["La", "2g", 0, 0.5, 0.2483], ["Ni", "1a", 0, 0, 0], ["Pt", "1b", 0.5, 0.5, 0], ["Pt", "2g", 0, 0.5, 0.6144], ["P", "1c", 0.5, 0.5, 0.5], ["P", "1d", 0, 0, 0.5], ["P", "2g", 0, 0.5, 0.8746]], "relaxed_in": "r²SCAN", "starting_structure": "a calculated one from the Alexandria database"}, "values": {"mean_charges_e": {"La": 1.65, "Ni": 0.05, "Pt": -0.69, "P": -0.32}, "charges_of_unlike_sites_e": {"P1": -0.13, "P2": -0.13, "P3": -0.51}, "mean_basin_volumes_Å3": {"La": 19.8, "Ni": 13.1, "Pt": 19.6, "P": 15.9}}, "ground_state": {"method": "r²SCAN", "program": "our DFT code", "energy_above_hull_meV_per_atom": 95, "magnetic_order": "none"}, "run_times": {"this_property": ["Our DFT code, r²SCAN single point with Bader charges (10 atoms, 486 k-points): 47 s on 4 vCPUs (AMD EPYC)."]}}